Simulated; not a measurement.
{"formula": "MnGa2C4N4H16S4", "space_group": "C2/c", "property": "a calculation that gave no result", "of": {"calculation": "magnetocrystalline anisotropy", "settings": {"functional": "r2SCAN", "self-consistent": false}}, "method": {"name": "magnetocrystalline anisotropy, for the crystal as relaxed in r²SCAN+rVV10", "program": "dft"}, "notes": ["The remaining notes are on the crystal's structure and ground state.", "Without a U, the gap in r²SCAN+rVV10 of a compound with moments on an open d shell can be several times too narrow.", "r²SCAN+rVV10 can choose the wrong magnetic order, or give one to a crystal that really has none."], "structure": {"cell": {"a": 14.057, "b": 7.795, "c": 12.067, "beta": 100.11}, "sites": [["N", "8f", 0.1406, 0.0401, 0.9545], ["N", "8f", 0.2408, 0.1438, 0.1708], ["H", "8f", 0.0595, 0.0741, 0.0823], ["H", "8f", 0.0755, 0.145, 0.5491], ["H", "8f", 0.0825, 0.079, 0.8972], ["H", "8f", 0.1702, 0.06, 0.4184], ["H", "8f", 0.1728, 0.0762, 0.7292], ["H", "8f", 0.1937, 0.3607, 0.7772], ["H", "8f", 0.1965, 0.2194, 0.2084], ["H", "8f", 0.2512, 0.1159, 0.6313], ["Mn", "4c", 0.25, 0.25, 0], ["Ga", "8f", 0.0007, 0.4873, 0.3738], ["C", "8f", 0.1105, 0.0193, 0.5592], ["C", "8f", 0.1969, 0.0279, 0.6537], ["S", "4e", 0, 0.266, 0.25], ["S", "4e", 0, 0.7083, 0.25], ["S", "8f", 0.1241, 0.4972, 0.0259]], "relaxed_in": "r²SCAN+rVV10", "starting_structure": "a measured one from the Crystallography Open Database"}, "ground_state": {"method": "r²SCAN+rVV10", "program": "dft", "energy_above_hull_meV_per_atom": 69, "magnetic_order": "antiferromagnetic"}, "notes_on_the_results": {"notes": ["The anisotropy is not settled, since the spins' response to spin–orbit coupling comes out unstable. An unstable response may be the method's fault, or the calculated collinear order may be no minimum.", "The remaining notes are on the crystal's structure and ground state.", "The spins lie 7.2 Å or more apart and hardly couple, so they would be paramagnetic at all but the lowest temperatures."]}, "run_times": {"this_calculation": ["r²SCAN single point with force-theorem magnetic anisotropy, stopped by an error, 2 runs (124 atoms, 12 k-points, spin-polarised): 6.0 to 6.2 min each on 16 vCPUs (AMD EPYC).", "r²SCAN single point with force-theorem magnetic anisotropy, stopped by an error (124 atoms, 12 k-points, spin-polarised): 4.9 min on 32 vCPUs (AMD EPYC).", "Together these used 5.9 vCPU-hours."]}}